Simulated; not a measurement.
{"formula": "Ba3In4Sn4", "space_group": "Immm", "property": "plasma frequency and Fermi velocity", "method": {"name": "r²SCAN", "program": "The DFT code and BoltzTraP2 26.3.1", "known_error": "In our tests on 28 metals, its plasma frequencies missed the measured ones by 13% in the median and were mostly too high, most of all in the magnets Fe and FeSn, at 1.7 and 2.6 times the measured."}, "notes": ["BoltzTraP2 interpolated the bands from 249 irreducible k-points. The sums over the Fermi surface are at 300 K, without spin–orbit coupling. The plasma frequency is Drude's, unscreened. All electrons are taken to have one mean free path λ, which isn't calculated. Correlations that make electrons heavier are left out."], "structure": {"cell": {"a": 5.396, "b": 7.96, "c": 16.853}, "sites": [["Ba", "2a", 0, 0, 0], ["Ba", "4j", 0.5, 0, 0.3742], ["In", "8l", 0, 0.3039, 0.3299], ["Sn", "4h", 0, 0.184, 0.5], ["Sn", "4i", 0, 0, 0.213]], "relaxed_in": "r²SCAN", "starting_structure": "a calculated one from the Alexandria database"}, "values": {"plasma_frequency_eV": 3.43, "rms_fermi_velocity_1e5_m_per_s": 6.32, "resistivity_times_mean_free_path_1e-16_ohm_m2": 29.5, "lowest_plasma_frequency_eV": 2.8, "highest_plasma_frequency_eV": 3.76, "resistivity_times_mean_free_path_along_best_axis_1e-16_ohm_m2": 23.3, "resistivity_times_mean_free_path_along_worst_axis_1e-16_ohm_m2": 48.2}, "ground_state": {"method": "r²SCAN", "program": "dft", "energy_above_hull_meV_per_atom": 70, "magnetic_order": "none"}, "notes_on_the_results": {"notes": ["The plasma frequency is 3.76 eV along b, 3.64 along a and 2.80 along c, with a root mean square of 3.43. On their own k-mesh, these sums have 0.37 states per eV and atom at the Fermi level.", "The resistivity times λ is 23.3 × 10⁻¹⁶ Ω m² along b, 26.4 along a and 48.2 along c, with a harmonic mean of 29.5."]}, "run_times": {"this_property": ["r²SCAN single point with band energies, 5 runs (11 atoms, 135 k-points): from 10 s (bands at 42 k-points) to 29 s (bands at 320 k-points) on 16 vCPUs (AMD EPYC), summing to 1.8 min.", "BoltzTraP2, band interpolation and Boltzmann transport, 3 runs (11 atoms, 5 bands): from 5 s (42 irreducible k-points) to 6 s (249 irreducible k-points) on 4 vCPUs (AMD EPYC), summing to 17 s.", "Together these used 29 vCPU-minutes."]}}